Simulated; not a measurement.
{"formula": "Y6ZnSn2", "space_group": "P-62m", "property": "magnetic moments under pressure", "method": {"name": "r²SCAN, from cells of slightly less and more volume with the shape and atoms relaxed, at 0 K", "program": "dft", "known_error": "In our tests of r²SCAN on three strongly magnetic metals, the net moment's fall with pressure was within 12% of the measured one in two of them, but three times too small in YFe₂, and in 29 crystals whose d ln m/d ln V was 1 or more, another meta-GGA found no magnetic order in half, and typically differed by a factor of two in the rest."}, "notes": ["The values leave out spin–orbit coupling.", "The remaining notes are on the crystal's structure and ground state.", "r²SCAN can give a metal moments that are too large, or that the real one lacks, and can choose the wrong order."], "values": {"log_moment_slope_with_log_volume": 0.1, "hydrostatic_bulk_modulus_GPa": 59.0}, "structure": {"cell": {"a": 8.3, "c": 4.283}, "sites": [["Y", "3f", 0.4066, 0, 0], ["Y", "3g", 0.7519, 0, 0.5], ["Zn", "1a", 0, 0, 0], ["Sn", "2d", "1/3", "2/3", 0.5]], "relaxed_in": "r²SCAN", "starting_structure": "a calculated one from the Alexandria database"}, "ground_state": {"method": "r²SCAN", "program": "dft", "energy_above_hull_meV_per_atom": 15, "magnetic_order": "ferromagnetic"}, "notes_on_the_results": {"notes": ["With 2% less and more volume (steps of 0.02 in ln V), and the shape and atoms relaxed, in the same magnetic order, the pressure changes by +1.23 and −1.13 GPa, which is a bulk modulus of 59.0 GPa. Each 1% of volume changes a by 0.28% and c by 0.44%.", "The integral of the spin density's size, which is 0.57 μB per atom, changes by −0.20% when squeezed and by +0.22% when stretched, so d ln m/d ln V is 0.10. The net moment changes by 0.000 and +0.001 μB per formula unit."]}, "run_times": {"this_property": ["r²SCAN relaxation in a fixed cell, 7 runs (9 atoms, 432 k-points, spin-polarised): from 13 s (1 step) to 68 s (2 steps) on 16 vCPUs, summing to 4.3 min."]}}